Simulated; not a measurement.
{"formula": "Ag6ZnAl5", "space_group": "C2/m", "property": "plasma frequency and Fermi velocity", "method": {"name": "r²SCAN", "program": "The DFT code and BoltzTraP2 26.3.1", "known_error": "In our tests on 28 metals, its plasma frequencies missed the measured ones by 13% in the median and were mostly too high, most of all in the magnets Fe and FeSn, at 1.7 and 2.6 times the measured."}, "notes": ["BoltzTraP2 interpolated the bands from 14005 irreducible k-points. The sums over the Fermi surface are at 300 K, without spin–orbit coupling. The plasma frequency is Drude's, unscreened. All electrons are taken to have one mean free path λ, which isn't calculated. Correlations that make electrons heavier are left out."], "structure": {"cell": {"a": 9.101, "b": 8.631, "c": 5.068, "beta": 101.13}, "sites": [["Ag", "4i", 0.2507, 0, 0.7479], ["Ag", "8j", 0.2488, 0.3329, 0.7504], ["Zn", "2a", 0, 0, 0], ["Al", "2d", 0, 0.5, 0.5], ["Al", "4g", 0, 0.332, 0], ["Al", "4h", 0, 0.1655, 0.5]], "relaxed_in": "r²SCAN", "starting_structure": "a calculated one from the Alexandria database"}, "values": {"plasma_frequency_eV": 7.21, "rms_fermi_velocity_1e5_m_per_s": 10.2, "resistivity_times_mean_free_path_1e-16_ohm_m2": 10.4, "lowest_plasma_frequency_eV": 6.65, "highest_plasma_frequency_eV": 7.7, "resistivity_times_mean_free_path_along_best_axis_1e-16_ohm_m2": 8.82, "resistivity_times_mean_free_path_along_worst_axis_1e-16_ohm_m2": 13.1}, "ground_state": {"method": "r²SCAN", "program": "dft", "energy_above_hull_meV_per_atom": 34, "magnetic_order": "none"}, "notes_on_the_results": {"notes": ["The plasma frequency is 7.70 eV at 9° from c, 7.23 along b and 6.65 at 9° from the normal to the bc plane, with a root mean square of 7.21. On their own k-mesh, these sums have 0.31 states per eV and atom at the Fermi level.", "The resistivity times λ is 8.82 × 10⁻¹⁶ Ω m² at 8° from c, 10.1 along b and 13.1 at 8° from the normal to the bc plane, with a harmonic mean of 10.4."]}, "run_times": {"this_property": ["r²SCAN single point with band energies, 31 runs (12 atoms, 256 k-points): from 8 s (bands at 115 k-points) to 59 s (bands at 979 k-points) on 16 vCPUs, summing to 13 min.", "BoltzTraP2, band interpolation and Boltzmann transport, 4 runs (12 atoms, 6 bands): from 15 s (300 irreducible k-points) to 41 s (2,288 irreducible k-points) on 4 vCPUs (AMD EPYC), summing to 88 s.", "BoltzTraP2, band interpolation and Boltzmann transport, 2 runs (12 atoms, 6 bands): 2.3 min (6,852 irreducible k-points) and 16 min (14,005 irreducible k-points) on 32 vCPUs.", "Together these used 13 vCPU-hours."]}}